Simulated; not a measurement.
{"series": "Conductors on both sides of about 10 Å of melt-quenched W2N", "what_changes": "the conductor", "about": "These values are gathered from the members' own records, and the series may have further members that aren't given here. A pair of members is compared in the methods that have both. The methods disagree on it if two put it in opposite orders, each by more than any stated margin, and it's otherwise too close to tell if one is within that margin. Signs are counted likewise. A percentage is null where the mean size is within the margin. Agreement between methods doesn't show that they're right.", "quantities": [{"quantity": "the specific resistance at 300 K, in fΩ m²", "methods_and_checks": ["Landauer transmission at zero bias between perfect leads, by plane-wave DFT, with every method on one structure. The value is 1/G − (1/G₁ + 1/G₂)/2, where G₁ and G₂ are the ballistic conductances of the two leads alone. Each quenched film is another random sample. In our first ten, a film's three samples spanned a median 19% in resistance, and 5% (but up to 42%) in rigid work. So a difference of that size between members may be chance, however well the methods agree on it. This method missed its lab check. On sharp joins of 27 pairs of elemental metals, the main method differed from the resistances measured in cold, mostly sputtered multilayers by a factor of 1.8 on average, with 16 too high, and several off by over threefold. A magnet counted by a quarter of the sum of its two spins' resistances. Without the 4 pairs that mix most in those samples the mean factor was 1.6. Where two pairs' measurements differ by over 75%, it ordered them rightly 83% of the time. Through a layer of h-BN it was many orders of magnitude under the one measurement, whose transferred sheet may not have been in clean contact. We found no usable measurement for a conducting liner, a residue or a compound's join."], "members": [{"member": "Cu(111)", "note": "The film is disordered, apart from any layering: in its most ordered slice of 16 heavy atoms, the strongest Bragg peak off the normal has 0.80 of a lattice's amplitude, against 0.70 for random places. Of its 20 N atoms, the lower lead bonds to 2 and the upper to 2. Other samples, in r²SCAN: 2.39 (0.04 J/m² higher) and 2.58 (0.17 J/m² higher).", "r²SCAN": 2.57, "PBEsol": 2.42, "LAK": 2.72}, {"member": "Ir(111)", "note": "The film is disordered, apart from any layering: in its most ordered slice of 16 heavy atoms, the strongest Bragg peak off the normal has 0.80 of a lattice's amplitude, against 0.69 for random places. Of its 20 N atoms, the lower lead bonds to none and the upper to none. Other samples, in r²SCAN: 3.04 (0.00 J/m² higher) and 3.03 (0.01 J/m² higher).", "r²SCAN": 3.38, "PBEsol": 3.14, "LAK": 3.62}, {"member": "Mo(110)", "note": "The film is disordered, apart from any layering: in its most ordered slice of 16 heavy atoms, the strongest Bragg peak off the normal has 0.81 of a lattice's amplitude, against 0.70 for random places. Of its 22 N atoms, the lower lead bonds to 7 and the upper to 5. So its formula is only what was put in, and its own metal has less N to itself than in bulk W2N. Other samples, in r²SCAN: 2.95 (0.20 J/m² higher) and 3.25 (0.42 J/m² higher).", "r²SCAN": 3.1, "PBEsol": 2.97, "LAK": 3.26}, {"member": "NiAl(110)", "note": "The film is disordered, apart from any layering: in its most ordered slice of 16 heavy atoms, the strongest Bragg peak off the normal has 0.81 of a lattice's amplitude, against 0.70 for random places. Of its 24 N atoms, the lower lead bonds to 7 and the upper to 2. So its formula is only what was put in, and its own metal has less N to itself than in bulk W2N. Other samples, in r²SCAN: 3.21 (0.20 J/m² higher) and 2.77 (0.49 J/m² higher).", "r²SCAN": 2.94, "PBEsol": 2.81, "LAK": 3.06}, {"member": "Rh(111)", "note": "The film is disordered, apart from any layering: in its most ordered slice of 16 heavy atoms, the strongest Bragg peak off the normal has 0.81 of a lattice's amplitude, against 0.70 for random places. Of its 20 N atoms, the lower lead bonds to 1 and the upper to 1. Other samples, in r²SCAN: 2.74 (0.04 J/m² higher) and 2.91 (0.12 J/m² higher).", "r²SCAN": 2.75, "PBEsol": 2.63, "LAK": 2.89}, {"member": "Ru(0001)", "note": "The film is disordered, apart from any layering: in its most ordered slice of 16 heavy atoms, the strongest Bragg peak off the normal has 0.74 of a lattice's amplitude, against 0.71 for random places. Of its 20 N atoms, the lower lead bonds to 2 and the upper to 2. Other samples, in r²SCAN: 2.52 (0.41 J/m² higher) and 2.92 (0.47 J/m² higher).", "r²SCAN": 2.92, "PBEsol": 2.76, "LAK": 3.11}, {"member": "W(110)", "note": "The film is disordered, apart from any layering: in its most ordered slice of 16 heavy atoms, the strongest Bragg peak off the normal has 0.77 of a lattice's amplitude, against 0.71 for random places. Of its 22 N atoms, the lower lead bonds to 4 and the upper to 5. So its formula is only what was put in, and its own metal has less N to itself than in bulk W2N. Other samples, in r²SCAN: 3.4 (1.05 J/m² higher) and 3.64 (1.11 J/m² higher).", "r²SCAN": 4.05, "PBEsol": 3.78, "LAK": 4.34, "PBEsol+SOC": 4.15}], "agreement": {"margin": 0.02, "all methods": {"on_each_member's_sign": {"agree": 7, "disagree": 0}, "on_each_pair's_order": {"agree": 20, "disagree": 1}}, "PBEsol against r²SCAN": {"on_each_member's_sign": {"agree": 7, "disagree": 0}, "on_each_pair's_order": {"agree": 20, "disagree": 0, "too_close_to_tell": 1}, "mean_difference": -0.171, "mean_absolute_difference_as_percent_of_the_mean_size": 5.5, "mean_absolute_difference_in_changes_between_members_as_percent_of_their_mean_size": 11.9}, "LAK against r²SCAN": {"on_each_member's_sign": {"agree": 7, "disagree": 0}, "on_each_pair's_order": {"agree": 20, "disagree": 0, "too_close_to_tell": 1}, "mean_difference": 0.184, "mean_absolute_difference_as_percent_of_the_mean_size": 5.9, "mean_absolute_difference_in_changes_between_members_as_percent_of_their_mean_size": 12.8}}}, {"quantity": "the least rigid work of separation that was found, in J/m²", "methods_and_checks": ["Plane-wave DFT, at 0 K, with the other methods as single points. Each quenched film is another random sample. In our first ten, a film's three samples spanned a median 19% in resistance, and 5% (but up to 42%) in rigid work. So a difference of that size between members may be chance, however well the methods agree on it. The stack is parted at the weakest rigid cut that was found, which may run through the film, along one of its faces or just inside a lead. The rigid work of separation leaves each half's atoms as they were. Works of adhesion missed our lab check, on 12 similar pairs, nearly all with Cu. Clean cells at 0 K differed from the measurements, most of which were made hot, by 99% of their size on average (10 too high)."], "members": [{"member": "Cu(111)", "note": "The film is disordered, apart from any layering: in its most ordered slice of 16 heavy atoms, the strongest Bragg peak off the normal has 0.80 of a lattice's amplitude, against 0.70 for random places. Of its 20 N atoms, the lower lead bonds to 2 and the upper to 2. The cut leaves the film whole, and tears 14 Cu from the lower lead (whose planes have 14). Other samples, in r²SCAN: 2.77 and 2.90.", "r²SCAN": 3.1, "PBEsol": 3.23, "RPBE": 2.22}, {"member": "Ir(111)", "note": "The film is disordered, apart from any layering: in its most ordered slice of 16 heavy atoms, the strongest Bragg peak off the normal has 0.80 of a lattice's amplitude, against 0.69 for random places. Of its 20 N atoms, the lower lead bonds to none and the upper to none. The cut leaves the film whole, and tears 12 Ir from the upper lead (whose planes have 12). Other samples, in r²SCAN: 4.03 and 4.17.", "r²SCAN": 4.04, "PBEsol": 4.43, "RPBE": 3.28}, {"member": "Mo(110)", "note": "The film is disordered, apart from any layering: in its most ordered slice of 16 heavy atoms, the strongest Bragg peak off the normal has 0.81 of a lattice's amplitude, against 0.70 for random places. Of its 22 N atoms, the lower lead bonds to 7 and the upper to 5. So its formula is only what was put in, and its own metal has less N to itself than in bulk W2N. The cut leaves 1 N of the film below it and 44 W + 21 N above. Other samples, in r²SCAN: 4.59 and 5.50.", "r²SCAN": 5.06, "PBEsol": 5.29, "RPBE": 4.17}, {"member": "NiAl(110)", "note": "The film is disordered, apart from any layering: in its most ordered slice of 16 heavy atoms, the strongest Bragg peak off the normal has 0.81 of a lattice's amplitude, against 0.70 for random places. Of its 24 N atoms, the lower lead bonds to 7 and the upper to 2. So its formula is only what was put in, and its own metal has less N to itself than in bulk W2N. The cut parts the whole film cleanly from the lower lead. Other samples, in r²SCAN: 3.14 and 3.64.", "r²SCAN": 3.12, "PBEsol": 3.33, "RPBE": 2.46}, {"member": "Rh(111)", "note": "The film is disordered, apart from any layering: in its most ordered slice of 16 heavy atoms, the strongest Bragg peak off the normal has 0.81 of a lattice's amplitude, against 0.70 for random places. Of its 20 N atoms, the lower lead bonds to 1 and the upper to 1. The cut leaves the film whole, and tears 12 Rh from the lower lead (whose planes have 12). Other samples, in r²SCAN: 3.69 and 3.77.", "r²SCAN": 3.72, "PBEsol": 4.14, "RPBE": 2.98}, {"member": "Ru(0001)", "note": "The film is disordered, apart from any layering: in its most ordered slice of 16 heavy atoms, the strongest Bragg peak off the normal has 0.74 of a lattice's amplitude, against 0.71 for random places. Of its 20 N atoms, the lower lead bonds to 2 and the upper to 2. The cut parts the whole film cleanly from the lower lead. Other samples, in r²SCAN: 5.30 and 5.23.", "r²SCAN": 5.01, "PBEsol": 5.23, "RPBE": 4.23}, {"member": "W(110)", "note": "The film is disordered, apart from any layering: in its most ordered slice of 16 heavy atoms, the strongest Bragg peak off the normal has 0.77 of a lattice's amplitude, against 0.71 for random places. Of its 22 N atoms, the lower lead bonds to 4 and the upper to 5. So its formula is only what was put in, and its own metal has less N to itself than in bulk W2N. The cut leaves 12 W + 8 N of the film below it and 32 W + 14 N above. Other samples, in r²SCAN: 5.53 and 5.12.", "r²SCAN": 5.65, "PBEsol": 5.93, "RPBE": 4.77}], "agreement": {"margin": 0.05, "all methods": {"on_each_member's_sign": {"agree": 7, "disagree": 0}, "on_each_pair's_order": {"agree": 19, "disagree": 1, "too_close_to_tell": 1}}, "PBEsol against r²SCAN": {"on_each_member's_sign": {"agree": 7, "disagree": 0}, "on_each_pair's_order": {"agree": 19, "disagree": 0, "too_close_to_tell": 2}, "mean_difference": 0.269, "mean_absolute_difference_as_percent_of_the_mean_size": 6.3, "mean_absolute_difference_in_changes_between_members_as_percent_of_their_mean_size": 10.1}, "RPBE against r²SCAN": {"on_each_member's_sign": {"agree": 7, "disagree": 0}, "on_each_pair's_order": {"agree": 19, "disagree": 0, "too_close_to_tell": 2}, "mean_difference": -0.799, "mean_absolute_difference_as_percent_of_the_mean_size": 18.8, "mean_absolute_difference_in_changes_between_members_as_percent_of_their_mean_size": 8.5}}}]}